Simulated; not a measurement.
{"formula": "Hf3GeO8", "space_group": "P-43m", "property": "point defect", "of": {"defect": "F on O's site", "site": ["O", "4e", 0.6997, 0.6997, 0.6997]}, "method": {"name": "HSE06 supercell at one k-point, with the atoms held where r²SCAN left them after a search in PBEsol, and corrected for its size", "program": "VASP 6.6.1, with our DFT code for the band gap and the permittivities, and pydefect 0.10.1 for the correction", "known_error": "Twenty donors' levels were 0.13 eV from measured ones on average, but the eight deeper than 0.1 eV were 0.3 off and the worst 1.2."}, "notes": ["VASP then ran HSE06 on four of the defect's structures and on the perfect cell, with the atoms held. Those are the states that were stable in r²SCAN or might become so, and the hybrid hasn't tested any other charge. The valence-band top is the perfect cell's highest level, moved by r²SCAN's step from its k-point to the true top, and the gap of 6.1 eV is HSE06's by our DFT code. These values leave out spin–orbit coupling, which hardly changes the ground state's gap.", "Only the nearest neighbours are listed, so longer bonds may be left out.", "The remaining notes are on the crystal's structure and ground state.", "The gap in r²SCAN is typically 20 to 30% too narrow, by our tests."], "caution": "Some of these results are doubtful; see the notes after them.", "values": {"host_band_gap_eV": 6.1, "stable_charges": null, "transition_levels": [{"charges": "+1/-1", "above_valence_band_eV": null, "below_conduction_band_eV": null}]}, "structure": {"cell": {"a": 5.036}, "sites": [["Hf", "3c", 0, 0.5, 0.5], ["Ge", "1a", 0, 0, 0], ["O", "4e", 0.2043, 0.2043, 0.2043], ["O", "4e", 0.6997, 0.6997, 0.6997]], "relaxed_in": "r²SCAN", "starting_structure": "a calculated one from the Alexandria database"}, "ground_state": {"method": "r²SCAN", "program": "our DFT code", "energy_above_hull_meV_per_atom": 13, "magnetic_order": "none"}, "notes_on_the_results": {"notes": ["Charges from +1 to −1 were calculated, in a supercell of 96 atoms whose images lie 10.1 Å apart. There, at one mean-value k-point, away from Γ, VASP relaxed eleven defect structures with PBEsol, and then, with r²SCAN, the best at each charge that the defect held. A relaxation stops, often at its first step in the second functional, once it is predicted to gain under 4 meV more in the first or 8 meV in the second, and that gain is counted. One that runs out of steps may have up to 50 meV left. The size correction (after Kumagai and Oba) uses a static permittivity of 19.7. Of two sites it is on the one that is lowest at a charge of +1, by 0.51 eV in PBEsol. Its other charges were started only there, and on another site its levels may differ.", "The study in r²SCAN has these doubts. At a charge of −1, but for the move of the conduction-band bottom to HSE06's, electrons are bound hardly more deeply than in the perfect crystal, if at all, and may lie on the host. So that charge isn't counted. The charge 0 misses being stable by 0.32 eV. But its electron is taken to move with the conduction-band bottom from r²SCAN to HSE06, which adds 0.50 eV, while those at −1 aren't, in much the same structure. So it may be stable, and its energy and levels aren't settled. Whether a charge more negative than 0 is stable isn't known, since that turns on an energy that this method can't give. The hybrid ran only on its structures, so a level beside a charge of −1 isn't settled here either.", "As the Fermi level rises through the gap, the defect's charge seems to go from +1 to −1. (+1/−1) isn't settled, and came out 5.14 eV above the valence-band top and 0.97 eV below the conduction-band bottom. It takes more than one electron at once (negative U), and there the charge 0 lies 0.52 eV higher.", "Counting from the valence-band top, the study from r²SCAN's energies, in the same gap, has (+1/−1) at 5.17 eV. Not all of that study's levels are settled.", "At a charge of +1, it has 3 Hf at 2.19 Å and 6 O at 2.51 to 2.62 Å, where O had 3 Hf at 2.08 Å and 6 O at 2.59 to 2.63 Å. At a charge of −1, it has 3 Hf at 2.17 to 2.24 Å and 6 O at 2.52 to 2.64 Å, where O had 3 Hf at 2.08 Å and 6 O at 2.59 to 2.63 Å.", "HSE06 often makes so wide a gap too narrow, by a few tenths of an eV or, in the widest, by over 2 eV, so levels may lie further from one edge or both than is given, and one just inside the true gap may be missed.", "Another form of this crystal is 1 meV per atom lower, so this one may be unstable to a distortion that this supercell can't hold."]}, "run_times": {"this_property": ["Our DFT code, r²SCAN single point (12 atoms, 5×5×5 k-mesh): 7 s on 4 vCPUs (AMD EPYC).", "Our DFT code, HSE06 single point with band energies (12 atoms, 54 k-points, bands at 1 k-point): 20 s on 16 vCPUs (AMD EPYC).", "Our DFT code, r²SCAN single point with band energies (12 atoms, 128 k-points, bands at 4 k-points): 7 s on 4 vCPUs (AMD EPYC).", "Our DFT code, r²SCAN DFPT Γ-point phonons, permittivity and Born charges with their ground state (12 atoms, 5×5×5 k-mesh, further k-points of its own for the field's response): 22 s on 16 vCPUs (AMD EPYC).", "pydefect, finite-size charge corrections, 15 runs: 2 to 5 s each on 4 vCPUs, summing to 43 s.", "Its runs, timed or not, include those on the perfect crystal, and the semilocal search for the defect's structures."]}}